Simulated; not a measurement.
{"material": "YH₂ on 3C-SiC(001)", "family": "contacts to silicon carbide", "design": {"semiconductor": "3C-SiC", "face": "(001)", "contact": "YH2"}, "name": "YH₂ on 3C-SiC(001)", "semiconductor": "3C-SiC", "semiconductor_face": "(001)", "contact": "YH2", "contact_structure": "relaxed from COD 9009050", "contact_space_group": "Fm-3m", "spin": "none, so any magnetic order is left out", "terminating_element": null, "segregated_element": null, "method": "Periodic cells of alternating semiconductor and contact, each with two interfaces and its own orientation of the contact, which takes the strain. The learned potential PET-MAD chose each cell's endings and arrangement. Our DFT code then relaxed all but the semiconductor's middle in r²SCAN (PAW, 480 eV). A barrier joins r²SCAN's Fermi level to the bulk's HSE06 band edges through the electrostatic potential in that middle, with spin–orbit coupling in the valence edge. It and the interface energy are means of the cell's two interfaces. The interface energy is against the bulk semiconductor and the strained contact, whose strain energy is the learned potential's, at the chemical potentials given, which are in the middle of any range that is left free, and against the pure element for any added atoms. That with no reservoir has each cell at the potentials that favour it least, of those that the two crystals allow. A relaxation has settled once its forces are under 0.12 eV/Å and the next step promises under 0.03 eV, or once they are under 0.35 eV/Å and two steps have gained under 0.03 eV.", "check_against_measurements": {"summary": "This method failed its comparison with measurements on such contacts. Against 8 published barriers of cleanly laid or reacted contacts on bare 6H-SiC, it was 0.39 eV off (root mean square), and 0.18 eV too high on average. Seven more, on oxygen-covered 3C-SiC, were 0.71 eV too low. Over all 15, the difference between two contacts was 0.51 eV off, which is worse than the 0.41 eV of predicting none, and had the right sign in only 12 of 23 pairs that differ by 0.2 eV or more. Most compounds, and interface energies, are unchecked. The calculated gaps are 0.11 to 0.14 eV under the measured ones in Hara's thesis (Kyoto University). So these values are this method's, and aren't known to be a real contact's.", "properties": {}}, "notes": ["every interface is clean and at 0 K; the search lets the outer 3 to 4 Å of each crystal mix, which for a reactive metal can take up most or all of the contact, as that may be only 11 Å thick", "the search is short and can miss the lowest arrangement, and the barriers have no image lowering or band bending", "the k-mesh is shifted to leave out the zone's centre, so states at a band's very edge aren't sampled; a negative barrier means that the Fermi level lies in the band, and its size is rough", "VASP supplied the band edges' small steps from the k-mesh to the true extrema, and the spin–orbit shift"], "electron_barrier_eV": 0.46, "hole_barrier_eV": 1.77, "hse06_band_gap_eV": 2.22, "interface_energy_J_per_m2": 2.17, "interface_energy_with_no_reservoir_J_per_m2": 2.54, "values_are": "means over the cells", "cells_without_a_result": 0, "barrier_standard_error_eV": 0.19, "barrier_standard_error_is": "from the 0.27 eV by which such a contact's cells usually scatter", "chemical_potentials_against_the_elements_eV": {"Si": -0.36, "C": -0.36, "Y": -1.22, "H": -0.61}, "cells": [{"contact_face": "(111)", "contact_strains_percent": [0.4, -3.4], "area_angstrom2": 56.9, "formula": "C67H50Si72Y25", "electron_barrier_eV": 0.44, "hole_barrier_eV": 1.79, "interface_energy_J_per_m2": 2.01, "k_mesh": [6, 4, 1], "largest_force_eV_per_angstrom": 0.133, "relaxation_settled": true, "thickest_mixed_layer_angstrom": 0.0, "contact_atoms": 75, "contact_atoms_over_3.6_angstrom_from_the_semiconductors": 49, "structure_from_the_learned_potential": {"lattice_angstrom": [[-6.157, 0.0, 0.0], [-3.079, -9.236, 0.0], [-3.601, -4.645, 40.992]], "species": ["H", "H", "H", "H", "H", "H", "H", "H", "H", "H", "H", "H", "H", "Y", "Y", "Y", "Y", "H", "Y", "H", "Si", "Si", "Si", "Si", "Si", "Si", "C", "C", "C", "C", "C", "C", "Si", "Si", "Si", "Si", "Si", "Si", "C", "C", "C", "C", "C", "C", "Si", "Si", "Si", "Si", "Si", "Si", "C", "C", "C", "C", "C", "C", "Si", "Si", "Si", "Si", "Si", "Si", "C", "C", "C", "C", "C", "C", "Si", "Si", "Si", "Si", "Si", "Si", "C", "C", "C", "C", "C", "C", "Si", "Si", "Si", "Si", "Si", "Si", "C", "C", "C", "C", "C", "C", "Si", "Si", "Si", "Si", "Si", "Si", "C", "C", "C", "C", "C", "C", "Si", "Si", "Si", "Si", "Si", "Si", "C", "C", "C", "C", "C", "C", "Si", "Si", "Si", "Si", "Si", "Si", "C", "C", "C", "C", "C", "C", "Si", "Si", "Si", "Si", "Si", "Si", "C", "C", "C", "C", "C", "C", "Si", "Si", "Si", "Si", "Si", "Si", "C", "C", "C", "C", "C", "C", "Si", "Si", "Si", "Si", "Si", "Si", "C", "Y", "Y", "Y", "Y", "Y", "H", "H", "H", "H", "H", "H", "H", "H", "H", "H", "H", "H", "H", "Y", "Y", "Y", "Y", "Y", "H", "H", "H", "H", "H", "H", "H", "H", "H", "H", "Y", "Y", "Y", "Y", "Y", "H", "H", "H", "H", "H", "H", "H", "H", "H", "H", "H", "H", "Y", "Y", "Y", "Y", "Y"], "cartesian_positions_angstrom": [[-8.502, -8.007, -22.871], [-5.494, -6.216, -22.571], [-7.674, -6.217, -17.3], [-1.492, -2.519, -17.246], [-4.572, -0.622, -17.195], [-4.646, -8.05, -17.051], [-4.591, -4.391, -17.156], [-5.497, -6.209, -15.808], [-8.753, -8.066, -15.767], [-5.511, -2.46, -15.736], [-2.478, -0.676, -15.734], [-2.67, -4.317, -15.752], [-6.633, -4.333, -15.55], [-7.65, -6.187, -15.126], [-1.483, -2.531, -15.027], [-4.566, -0.652, -14.916], [-4.62, -7.993, -14.826], [-6.702, -8.019, -14.826], [-4.65, -4.396, -14.762], [-4.534, -0.04, -12.917], [-2.849, -6.163, -12.582], [-6.388, -6.146, -12.542], [-2.852, -3.026, -12.546], [-0.181, -0.033, -12.535], [-6.383, -3.04, -12.514], [-2.887, -0.035, -12.464], [-3.083, -4.606, -11.487], [-3.084, -7.698, -11.467], [-6.167, -4.605, -11.456], [-6.155, -7.689, -11.447], [-6.169, -1.531, -11.404], [-3.056, -1.548, -11.381], [-4.618, -4.607, -10.387], [-4.614, -7.668, -10.359], [-7.7, -7.71, -10.359], [-1.549, -4.612, -10.351], [-4.617, -1.541, -10.342], [-1.532, -1.534, -10.291], [-4.616, -6.136, -9.278], [-4.618, -3.084, -9.271], [-7.702, -6.16, -9.276], [-4.618, 0.0, -9.26], [-4.614, -9.209, -9.254], [-1.539, -3.087, -9.244], [-6.157, -6.152, -8.18], [-3.081, -6.151, -8.175], [-6.158, -9.226, -8.167], [-6.152, -3.084, -8.165], [-3.084, -3.08, -8.165], [-3.075, -9.226, -8.164], [-6.156, -1.538, -7.084], [-3.08, -1.535, -7.084], [-6.159, -7.688, -7.084], [-6.157, -4.62, -7.08], [-3.08, -4.617, -7.08], [-3.079, -7.688, -7.081], [-1.539, -1.538, -5.992], [-4.618, -1.537, -5.989], [-7.697, -4.617, -5.989], [-7.696, -7.69, -5.989], [-4.619, -7.694, -5.99], [-4.618, -4.62, -5.987], [-1.54, -3.077, -4.902], [-1.54, 0.001, -4.903], [-4.618, -3.078, -4.902], [-4.618, 0.003, -4.903], [-7.697, -6.154, -4.899], [-4.618, -6.158, -4.899], [-6.157, -6.157, -3.81], [-6.157, -3.079, -3.81], [-3.079, -6.157, -3.81], [-3.079, -3.079, -3.81], [-3.079, 0.0, -3.81], [0.0, 0.0, -3.81], [-6.157, -4.618, -2.721], [-6.157, -1.539, -2.721], [-3.079, -4.618, -2.721], [-3.079, -1.539, -2.721], [-6.157, -7.696, -2.721], [-3.079, -7.696, -2.721], [-4.618, -7.696, -1.633], [-4.618, -4.618, -1.633], [-7.696, -7.696, -1.633], [-1.539, -4.618, -1.633], [-1.539, -1.539, -1.633], [-4.618, -1.539, -1.633], [-4.618, -6.157, -0.544], [-4.618, -3.079, -0.544], [-7.696, -6.157, -0.544], [-1.539, -3.079, -0.544], [-1.539, 0.0, -0.544], [-4.618, 0.0, -0.544], [-3.079, -9.236, 0.544], [-3.079, -6.157, 0.544], [-6.157, -9.236, 0.544], [-6.157, -6.157, 0.544], [-6.157, -3.079, 0.544], [-3.079, -3.079, 0.544], [-3.079, -7.696, 1.633], [-3.079, -4.618, 1.633], [-6.157, -7.696, 1.633], [-6.157, -4.618, 1.633], [-6.157, -1.539, 1.633], [-3.079, -1.539, 1.633], [-4.618, -1.539, 2.721], [-7.696, -7.696, 2.721], [-1.539, -1.539, 2.721], [-4.618, -7.696, 2.721], [-4.618, -4.618, 2.721], [-1.539, -4.618, 2.721], [-7.696, -9.236, 3.81], [-7.696, -6.157, 3.81], [-4.618, -9.236, 3.81], [-4.618, -6.157, 3.81], [-4.618, -3.079, 3.81], [-1.539, -3.079, 3.81], [-3.078, -3.08, 4.895], [-6.157, -9.242, 4.9], [-6.157, -3.081, 4.894], [-3.078, -9.241, 4.899], [-3.078, -6.155, 4.899], [-6.157, -6.155, 4.9], [-3.079, -7.698, 5.984], [-6.158, -7.699, 5.984], [-6.156, -1.551, 5.991], [-6.158, -4.61, 5.993], [-3.079, -4.61, 5.993], [-3.08, -1.551, 5.995], [-4.617, -7.701, 7.065], [-7.698, -7.7, 7.068], [-1.537, -1.556, 7.08], [-4.619, -4.606, 7.082], [-1.538, -4.609, 7.084], [-4.62, -1.557, 7.087], [-4.619, -6.15, 8.144], [-1.539, -0.014, 8.149], [-4.622, -0.011, 8.153], [-7.697, -6.154, 8.159], [-1.533, -3.082, 8.209], [-4.617, -3.085, 8.222], [-3.091, -6.165, 9.223], [-3.077, -0.004, 9.218], [-6.146, -6.158, 9.226], [-0.004, -0.013, 9.239], [-3.063, -3.079, 9.306], [-6.162, -3.082, 9.327], [-6.154, -7.693, 10.282], [-3.108, -7.694, 10.287], [-3.053, -4.65, 10.375], [-3.07, -1.512, 10.37], [-6.143, -4.662, 10.393], [-6.157, -1.526, 10.405], [-7.698, -7.689, 11.315], [-4.643, -7.839, 11.414], [-4.58, -4.718, 11.454], [-4.588, -1.348, 11.464], [-1.559, -1.254, 11.496], [-7.688, -4.929, 11.512], [-7.831, -9.057, 12.571], [-2.937, -3.428, 13.759], [-2.829, -7.097, 13.842], [-5.919, -5.38, 13.923], [-5.844, -9.015, 13.932], [-5.925, -1.484, 13.983], [-3.856, -5.241, 14.454], [-6.993, -7.266, 14.626], [-5.049, -3.394, 14.674], [-4.853, -7.183, 14.725], [-1.767, -5.118, 14.719], [-1.846, -1.656, 14.751], [-3.305, -8.893, 15.038], [-4.148, -1.013, 15.115], [-2.892, -3.407, 15.967], [-5.924, -5.276, 16.17], [-2.862, -7.028, 16.155], [-5.87, -8.961, 16.212], [-5.978, -1.668, 16.168], [-4.951, -7.129, 16.998], [-1.893, -5.206, 16.98], [-4.892, -3.416, 17.004], [-1.833, -1.661, 17.006], [-8.034, -8.987, 16.87], [-6.918, -3.516, 17.7], [-3.903, -1.493, 17.646], [-3.941, -8.935, 17.686], [-7.053, -7.113, 17.675], [-3.98, -5.331, 17.729], [-4.982, -7.164, 19.215], [-1.897, -5.273, 19.228], [-4.985, -3.501, 19.248], [-1.96, -1.528, 19.144], [-8.035, -8.943, 19.156], [-3.977, -9.028, 19.973], [-7.079, -7.126, 19.956], [-3.995, -5.331, 19.996], [-7.06, -3.401, 19.999], [-3.959, -1.564, 19.949], [-6.104, -5.303, 20.722], [-5.125, -3.492, 21.761], [-5.954, -1.543, 20.73], [-6.095, -8.928, 20.713], [-2.996, -7.168, 20.745], [-4.94, -10.791, 21.278], [-2.982, -3.499, 20.714], [-3.999, -8.955, 22.262], [-7.087, -7.129, 22.234], [-4.001, -5.394, 22.241], [-7.227, -3.515, 22.284], [-4.045, -1.547, 22.234], [-6.105, -1.657, 22.922], [-6.124, -8.988, 22.963], [-2.987, -7.162, 23.015], [-6.092, -5.267, 22.981], [-3.137, -3.486, 22.974]]}, "structure_relaxed_in_r2scan": {"lattice_angstrom": [[-6.157, 0.0, 0.0], [-3.079, -9.236, 0.0], [-3.396, -4.977, 41.022]], "species": ["H", "H", "H", "H", "H", "H", "H", "H", "H", "H", "H", "H", "H", "Y", "Y", "Y", "Y", "H", "Y", "H", "Si", "Si", "Si", "Si", "Si", "Si", "C", "C", "C", "C", "C", "C", "Si", "Si", "Si", "Si", "Si", "Si", "C", "C", "C", "C", "C", "C", "Si", "Si", "Si", "Si", "Si", "Si", "C", "C", "C", "C", "C", "C", "Si", "Si", "Si", "Si", "Si", "Si", "C", "C", "C", "C", "C", "C", "Si", "Si", "Si", "Si", "Si", "Si", "C", "C", "C", "C", "C", "C", "Si", "Si", "Si", "Si", "Si", "Si", "C", "C", "C", "C", "C", "C", "Si", "Si", "Si", "Si", "Si", "Si", "C", "C", "C", "C", "C", "C", "Si", "Si", "Si", "Si", "Si", "Si", "C", "C", "C", "C", "C", "C", "Si", "Si", "Si", "Si", "Si", "Si", "C", "C", "C", "C", "C", "C", "Si", "Si", "Si", "Si", "Si", "Si", "C", "C", "C", "C", "C", "C", "Si", "Si", "Si", "Si", "Si", "Si", "C", "C", "C", "C", "C", "C", "Si", "Si", "Si", "Si", "Si", "Si", "C", "Y", "Y", "Y", "Y", "Y", "H", "H", "H", "H", "H", "H", "H", "H", "H", "H", "H", "H", "H", "Y", "Y", "Y", "Y", "Y", "H", "H", "H", "H", "H", "H", "H", "H", "H", "H", "Y", "Y", "Y", "Y", "Y", "H", "H", "H", "H", "H", "H", "H", "H", "H", "H", "H", "H", "Y", "Y", "Y", "Y", "Y"], "cartesian_positions_angstrom": [[-8.495, -8.016, -22.748], [-5.463, -6.167, -22.629], [-7.692, -6.16, -17.287], [-1.517, -2.487, -17.239], [-4.598, -0.595, -17.239], [-4.611, -7.995, -17.098], [-4.619, -4.35, -17.141], [-5.536, -6.159, -15.796], [-8.752, -8.035, -15.781], [-5.549, -2.476, -15.714], [-2.501, -0.595, -15.702], [-2.619, -4.289, -15.74], [-6.717, -4.358, -14.741], [-7.648, -6.189, -15.146], [-1.493, -2.512, -15.034], [-4.585, -0.578, -15.023], [-4.673, -7.95, -14.851], [-6.749, -7.974, -14.478], [-4.647, -4.336, -14.758], [-4.556, -0.151, -12.943], [-2.884, -6.166, -12.606], [-6.353, -6.159, -12.582], [-2.879, -3.044, -12.556], [-0.109, -0.037, -12.536], [-6.347, -3.029, -12.533], [-2.96, -0.051, -12.471], [-3.073, -4.621, -11.486], [-3.084, -7.707, -11.479], [-6.166, -4.615, -11.477], [-6.163, -7.704, -11.459], [-6.17, -1.526, -11.399], [-3.057, -1.553, -11.385], [-4.618, -4.616, -10.404], [-4.619, -7.681, -10.367], [-7.704, -7.715, -10.359], [-1.542, -4.621, -10.366], [-4.617, -1.545, -10.337], [-1.533, -1.54, -10.295], [-4.62, -6.149, -9.285], [-4.618, -3.094, -9.272], [-7.7, -6.164, -9.278], [-4.616, -0.001, -9.255], [-4.619, -9.217, -9.248], [-1.537, -3.094, -9.248], [-6.158, -6.158, -8.181], [-3.083, -6.157, -8.183], [-6.158, -9.227, -8.161], [-6.152, -3.09, -8.169], [-3.083, -3.091, -8.17], [-3.078, -9.227, -8.164], [-6.156, -1.541, -7.087], [-3.08, -1.544, -7.087], [-6.157, -7.689, -7.077], [-6.157, -4.626, -7.081], [-3.081, -4.628, -7.081], [-3.08, -7.689, -7.08], [-1.539, -1.543, -5.996], [-4.618, -1.541, -5.993], [-7.697, -4.618, -5.991], [-7.698, -7.693, -5.988], [-4.617, -7.697, -5.987], [-4.619, -4.621, -5.989], [-1.539, -3.078, -4.901], [-1.539, -0.005, -4.902], [-4.618, -3.079, -4.901], [-4.618, -0.002, -4.902], [-7.696, -6.155, -4.9], [-4.618, -6.158, -4.899], [-6.157, -6.157, -3.81], [-6.157, -3.079, -3.81], [-3.079, -6.157, -3.81], [-3.079, -3.079, -3.81], [-3.079, 0.0, -3.81], [0.0, 0.0, -3.81], [-6.157, -4.618, -2.721], [-6.157, -1.539, -2.721], [-3.079, -4.618, -2.721], [-3.079, -1.539, -2.721], [-6.157, -7.696, -2.721], [-3.079, -7.696, -2.721], [-4.618, -7.696, -1.633], [-4.618, -4.618, -1.633], [-7.696, -7.696, -1.633], [-1.539, -4.618, -1.633], [-1.539, -1.539, -1.633], [-4.618, -1.539, -1.633], [-4.618, -6.157, -0.544], [-4.618, -3.079, -0.544], [-7.696, -6.157, -0.544], [-1.539, -3.079, -0.544], [-1.539, 0.0, -0.544], [-4.618, 0.0, -0.544], [-3.079, -9.236, 0.544], [-3.079, -6.157, 0.544], [-6.157, -9.236, 0.544], [-6.157, -6.157, 0.544], [-6.157, -3.079, 0.544], [-3.079, -3.079, 0.544], [-3.079, -7.696, 1.633], [-3.079, -4.618, 1.633], [-6.157, -7.696, 1.633], [-6.157, -4.618, 1.633], [-6.157, -1.539, 1.633], [-3.079, -1.539, 1.633], [-4.618, -1.539, 2.721], [-7.696, -7.696, 2.721], [-1.539, -1.539, 2.721], [-4.618, -7.696, 2.721], [-4.618, -4.618, 2.721], [-1.539, -4.618, 2.721], [-7.696, -9.236, 3.81], [-7.696, -6.157, 3.81], [-4.618, -9.236, 3.81], [-4.618, -6.157, 3.81], [-4.618, -3.079, 3.81], [-1.539, -3.079, 3.81], [-3.078, -3.079, 4.901], [-6.159, -9.239, 4.902], [-6.157, -3.084, 4.901], [-3.076, -9.236, 4.901], [-3.078, -6.155, 4.901], [-6.157, -6.156, 4.9], [-3.079, -7.691, 5.99], [-6.156, -7.692, 5.991], [-6.154, -1.546, 5.988], [-6.157, -4.622, 5.996], [-3.079, -4.617, 5.995], [-3.083, -1.546, 5.994], [-4.615, -7.69, 7.078], [-7.698, -7.687, 7.084], [-1.537, -1.546, 7.071], [-4.618, -4.619, 7.09], [-1.539, -4.623, 7.089], [-4.62, -1.554, 7.087], [-4.609, -6.152, 8.18], [-1.536, -0.003, 8.143], [-4.624, -0.002, 8.148], [-7.698, -6.149, 8.202], [-1.537, -3.085, 8.168], [-4.61, -3.095, 8.203], [-3.093, -6.161, 9.3], [-3.076, -0.001, 9.215], [-6.132, -6.155, 9.274], [-0.008, -0.0, 9.238], [-3.046, -3.085, 9.281], [-6.177, -3.08, 9.276], [-6.148, -7.708, 10.31], [-3.105, -7.715, 10.342], [-3.05, -4.609, 10.429], [-3.063, -1.529, 10.304], [-6.141, -4.622, 10.396], [-6.177, -1.536, 10.331], [-7.683, -7.775, 11.364], [-4.653, -7.953, 11.466], [-4.606, -4.407, 11.512], [-4.592, -1.488, 11.351], [-1.571, -1.288, 11.459], [-7.642, -4.829, 11.541], [-7.761, -9.264, 12.521], [-2.844, -3.732, 13.9], [-2.709, -7.54, 13.984], [-5.771, -5.72, 13.901], [-5.816, -9.276, 14.019], [-5.781, -1.714, 13.95], [-3.72, -5.603, 14.421], [-6.836, -7.438, 14.397], [-4.986, -3.684, 14.714], [-4.79, -7.456, 14.86], [-1.574, -5.32, 14.803], [-1.684, -2.074, 14.795], [-3.736, -9.284, 14.558], [-4.72, -0.115, 15.03], [-2.726, -3.777, 16.092], [-5.763, -5.602, 16.184], [-2.696, -7.431, 16.25], [-5.784, -9.279, 16.292], [-5.826, -1.89, 16.17], [-4.785, -7.43, 17.115], [-1.707, -5.561, 17.082], [-4.762, -3.677, 17.032], [-1.743, -1.965, 17.045], [-7.883, -9.349, 17.134], [-6.793, -3.788, 17.641], [-3.734, -1.867, 17.775], [-3.838, -9.284, 17.76], [-6.874, -7.445, 17.765], [-3.806, -5.598, 17.731], [-4.832, -7.458, 19.302], [-1.734, -5.593, 19.299], [-4.802, -3.778, 19.252], [-1.767, -1.875, 19.241], [-7.889, -9.28, 19.361], [-3.86, -9.297, 20.07], [-6.918, -7.425, 20.027], [-3.842, -5.63, 20.043], [-6.872, -3.744, 20.025], [-3.803, -1.899, 20.077], [-5.939, -5.616, 20.805], [-4.891, -3.72, 21.579], [-5.855, -1.846, 20.774], [-5.962, -9.233, 20.79], [-2.835, -7.451, 20.831], [-4.908, -11.068, 21.461], [-2.77, -3.816, 20.749], [-3.819, -9.246, 22.313], [-6.93, -7.425, 22.272], [-3.812, -5.649, 22.276], [-6.997, -3.811, 22.275], [-3.896, -1.83, 22.309], [-5.921, -1.941, 23.013], [-5.948, -9.288, 23.025], [-2.825, -7.441, 23.087], [-5.909, -5.571, 23.058], [-2.896, -3.763, 23.018]]}}, {"contact_face": "(110)", "contact_strains_percent": [2.5, -3.4], "area_angstrom2": 56.9, "formula": "C54H39Si59Y21", "electron_barrier_eV": 0.47, "hole_barrier_eV": 1.75, "interface_energy_J_per_m2": 2.33, "rough_electron_barriers_at_the_semiconductors_upper_and_lower_faces_from_the_field_in_its_middle_eV": [0.2, 0.75], "k_mesh": [4, 4, 1], "largest_force_eV_per_angstrom": 0.031, "relaxation_settled": true, "thickest_mixed_layer_angstrom": 0.0, "contact_atoms": 60, "contact_atoms_over_3.6_angstrom_from_the_semiconductors": 37, "structure_from_the_learned_potential": {"lattice_angstrom": [[6.157, 0.0, 0.0], [0.0, 9.236, 0.0], [0.632, 2.363, 34.581]], "species": ["H", "H", "H", "H", "Y", "H", "H", "H", "H", "Y", "Y", "Y", "H", "Y", "Si", "Si", "Si", "Si", "Si", "C", "C", "C", "C", "C", "C", "Si", "Si", "Si", "Si", "Si", "Si", "C", "C", "C", "C", "C", "C", "Si", "Si", "Si", "Si", "Si", "Si", "C", "C", "C", "C", "C", "C", "Si", "Si", "Si", "Si", "Si", "Si", "C", "C", "C", "C", "C", "C", "Si", "Si", "Si", "Si", "Si", "Si", "C", "C", "C", "C", "C", "C", "Si", "Si", "Si", "Si", "Si", "Si", "C", "C", "C", "C", "C", "C", "Si", "Si", "Si", "Si", "Si", "Si", "C", "C", "C", "C", "C", "C", "Si", "Si", "Si", "Si", "Si", "Si", "C", "C", "C", "C", "C", "C", "Si", "Si", "Si", "Si", "Si", "Si", "C", "C", "C", "C", "C", "C", "Si", "Si", "Si", "Si", "Si", "Si", "Y", "Y", "Y", "Y", "H", "H", "H", "H", "H", "H", "H", "H", "H", "H", "H", "Y", "Y", "H", "Y", "Y", "Y", "Y", "H", "H", "H", "H", "H", "H", "Y", "Y", "Y", "H", "H", "H", "H", "H", "H", "Y", "Y", "Y", "H", "H", "H", "H", "H", "H"], "cartesian_positions_angstrom": [[5.887, 4.402, -13.591], [2.063, 6.241, -13.488], [1.97, 3.653, -13.5], [4.132, 3.094, -13.441], [4.03, 5.401, -13.391], [5.979, 0.107, -13.252], [5.881, 6.953, -13.316], [2.078, 1.408, -13.269], [3.832, 7.697, -13.166], [1.756, 8.351, -13.194], [6.136, 2.289, -13.163], [2.96, 2.905, -11.616], [2.598, 7.699, -11.266], [4.751, 7.766, -10.99], [1.22, 4.67, -10.378], [4.939, 4.701, -10.375], [4.937, 1.485, -10.286], [1.376, 7.715, -10.261], [1.144, 1.461, -10.259], [4.588, 3.105, -9.327], [1.532, 3.082, -9.28], [4.643, 6.156, -9.26], [1.535, 6.166, -9.246], [4.64, 0.02, -9.205], [1.528, 9.213, -9.178], [3.119, 6.162, -8.219], [3.069, 3.09, -8.195], [3.113, 9.237, -8.177], [6.143, 3.088, -8.183], [6.129, 6.175, -8.164], [6.124, 9.216, -8.116], [3.076, 4.618, -7.1], [3.078, 1.559, -7.093], [3.087, 7.692, -7.089], [6.156, 4.619, -7.084], [6.153, 1.555, -7.074], [6.152, 7.687, -7.043], [1.541, 4.617, -5.997], [4.613, 4.617, -5.997], [1.542, 1.552, -5.992], [1.549, 7.693, -5.989], [4.612, 1.55, -5.988], [4.61, 7.691, -5.978], [1.541, 3.083, -4.897], [1.542, 6.155, -4.9], [1.542, 0.005, -4.904], [4.616, 3.084, -4.898], [4.614, 6.152, -4.895], [4.614, 0.004, -4.899], [3.079, 0.0, -3.81], [3.079, 3.079, -3.81], [3.079, 6.157, -3.81], [6.157, 0.0, -3.81], [6.157, 3.079, -3.81], [6.157, 6.157, -3.81], [3.079, 1.539, -2.721], [3.079, 4.618, -2.721], [3.079, 7.696, -2.721], [6.157, 1.539, -2.721], [6.157, 4.618, -2.721], [6.157, 7.696, -2.721], [4.618, 7.696, -1.633], [4.618, 1.539, -1.633], [4.618, 4.618, -1.633], [1.539, 7.696, -1.633], [1.539, 1.539, -1.633], [1.539, 4.618, -1.633], [4.618, 0.0, -0.544], [4.618, 3.079, -0.544], [4.618, 6.157, -0.544], [1.539, 0.0, -0.544], [1.539, 3.079, -0.544], [1.539, 6.157, -0.544], [0.0, 6.157, 0.544], [0.0, 0.0, 0.544], [0.0, 3.079, 0.544], [3.079, 6.157, 0.544], [3.079, 0.0, 0.544], [3.079, 3.079, 0.544], [0.0, 7.696, 1.633], [0.0, 1.539, 1.633], [0.0, 4.618, 1.633], [3.079, 7.696, 1.633], [3.079, 1.539, 1.633], [3.079, 4.618, 1.633], [1.539, 4.618, 2.721], [1.539, 7.696, 2.721], [1.539, 1.539, 2.721], [4.618, 4.618, 2.721], [4.618, 7.696, 2.721], [4.618, 1.539, 2.721], [1.539, 6.157, 3.81], [1.539, 0.0, 3.81], [1.539, 3.079, 3.81], [4.618, 6.157, 3.81], [4.618, 0.0, 3.81], [4.618, 3.079, 3.81], [3.085, 3.077, 4.884], [3.079, 6.17, 4.903], [3.08, -0.016, 4.905], [6.151, 3.076, 4.884], [6.157, 6.169, 4.904], [6.157, -0.016, 4.903], [3.084, 4.628, 5.96], [6.148, 4.625, 5.962], [6.151, 1.525, 5.961], [3.089, 1.527, 5.962], [0.002, 7.696, 6.057], [3.077, 7.693, 6.058], [1.538, 4.601, 7.013], [1.541, 1.549, 7.014], [4.621, 1.527, 7.049], [4.614, 4.622, 7.047], [4.619, 7.693, 7.154], [1.54, 7.693, 7.182], [1.539, 3.075, 8.067], [4.617, 3.075, 8.078], [1.526, 6.063, 8.192], [1.555, 0.087, 8.193], [4.614, 6.114, 8.258], [4.622, 0.036, 8.261], [0.004, 3.143, 9.161], [3.074, 3.011, 9.161], [3.012, 5.728, 9.283], [0.069, 0.422, 9.284], [0.061, 5.689, 9.358], [3.018, 0.461, 9.365], [4.621, 7.692, 10.399], [1.541, 7.696, 11.835], [5.646, 1.581, 11.971], [3.599, 4.572, 11.971], [5.625, 8.474, 12.181], [3.612, 6.919, 12.183], [3.638, 2.395, 12.198], [5.602, 3.756, 12.201], [1.648, 5.484, 12.209], [1.435, 0.667, 12.218], [2.529, 8.46, 13.845], [0.558, 6.936, 13.844], [2.587, 3.817, 13.853], [0.495, 2.338, 13.86], [4.666, 0.755, 13.871], [2.566, 1.514, 13.876], [0.516, 4.643, 13.871], [4.578, 5.409, 13.866], [4.621, 7.697, 13.948], [3.585, 4.608, 15.754], [5.649, 1.548, 15.773], [1.543, 7.695, 15.756], [3.59, 6.878, 15.749], [5.653, 3.816, 15.735], [1.556, 0.745, 15.757], [1.521, 5.417, 15.749], [3.579, 2.34, 15.746], [5.653, 8.525, 15.752], [0.5, 4.598, 17.595], [2.573, 1.547, 17.61], [4.625, 7.706, 17.55], [0.539, 6.9, 17.612], [2.582, 3.817, 17.611], [4.649, 0.77, 17.636], [4.596, 5.409, 17.599], [0.478, 2.327, 17.656], [2.545, 8.496, 17.614], [3.571, 4.636, 19.467], [5.642, 1.535, 19.574], [1.562, 7.678, 19.513], [3.68, 6.942, 19.376], [5.667, 3.841, 19.53], [1.562, 0.779, 19.417], [1.472, 5.354, 19.389], [3.553, 2.324, 19.511], [5.615, 8.498, 19.353]]}, "structure_relaxed_in_r2scan": {"lattice_angstrom": [[6.157, 0.0, 0.0], [0.0, 9.236, 0.0], [0.663, 2.369, 34.539]], "species": ["H", "H", "H", "H", "Y", "H", "H", "H", "H", "Y", "Y", "Y", "H", "Y", "Si", "Si", "Si", "Si", "Si", "C", "C", "C", "C", "C", "C", "Si", "Si", "Si", "Si", "Si", "Si", "C", "C", "C", "C", "C", "C", "Si", "Si", "Si", "Si", "Si", "Si", "C", "C", "C", "C", "C", "C", "Si", "Si", "Si", "Si", "Si", "Si", "C", "C", "C", "C", "C", "C", "Si", "Si", "Si", "Si", "Si", "Si", "C", "C", "C", "C", "C", "C", "Si", "Si", "Si", "Si", "Si", "Si", "C", "C", "C", "C", "C", "C", "Si", "Si", "Si", "Si", "Si", "Si", "C", "C", "C", "C", "C", "C", "Si", "Si", "Si", "Si", "Si", "Si", "C", "C", "C", "C", "C", "C", "Si", "Si", "Si", "Si", "Si", "Si", "C", "C", "C", "C", "C", "C", "Si", "Si", "Si", "Si", "Si", "Si", "Y", "Y", "Y", "Y", "H", "H", "H", "H", "H", "H", "H", "H", "H", "H", "H", "Y", "Y", "H", "Y", "Y", "Y", "Y", "H", "H", "H", "H", "H", "H", "Y", "Y", "Y", "H", "H", "H", "H", "H", "H", "Y", "Y", "Y", "H", "H", "H", "H", "H", "H"], "cartesian_positions_angstrom": [[5.883, 4.375, -13.541], [2.032, 6.243, -13.456], [2.024, 3.757, -13.485], [4.113, 3.066, -13.449], [3.99, 5.342, -13.405], [5.904, 0.023, -13.156], [5.916, 6.879, -13.338], [2.067, 1.446, -13.235], [3.832, 7.633, -13.164], [1.743, 8.343, -13.218], [6.091, 2.238, -13.129], [2.951, 2.894, -11.629], [2.597, 7.775, -11.233], [4.749, 7.776, -11.031], [1.243, 4.668, -10.369], [4.906, 4.701, -10.404], [4.934, 1.491, -10.291], [1.368, 7.709, -10.264], [1.178, 1.437, -10.263], [4.588, 3.107, -9.337], [1.534, 3.072, -9.286], [4.654, 6.176, -9.282], [1.538, 6.161, -9.247], [4.647, 0.012, -9.223], [1.523, 9.203, -9.174], [3.122, 6.161, -8.224], [3.072, 3.086, -8.191], [3.112, 9.236, -8.181], [6.145, 3.085, -8.185], [6.131, 6.178, -8.163], [6.125, 9.207, -8.111], [3.082, 4.622, -7.102], [3.084, 1.551, -7.091], [3.089, 7.69, -7.092], [6.158, 4.618, -7.087], [6.152, 1.551, -7.074], [6.152, 7.684, -7.034], [1.545, 4.619, -6.001], [4.615, 4.617, -5.997], [1.543, 1.548, -5.995], [1.55, 7.692, -5.99], [4.613, 1.547, -5.988], [4.61, 7.69, -5.978], [1.542, 3.082, -4.899], [1.544, 6.154, -4.899], [1.543, 0.003, -4.902], [4.616, 3.082, -4.897], [4.614, 6.151, -4.894], [4.614, 0.002, -4.896], [3.079, 0.0, -3.81], [3.079, 3.079, -3.81], [3.079, 6.157, -3.81], [6.157, 0.0, -3.81], [6.157, 3.079, -3.81], [6.157, 6.157, -3.81], [3.079, 1.539, -2.721], [3.079, 4.618, -2.721], [3.079, 7.696, -2.721], [6.157, 1.539, -2.721], [6.157, 4.618, -2.721], [6.157, 7.696, -2.721], [4.618, 7.696, -1.633], [4.618, 1.539, -1.633], [4.618, 4.618, -1.633], [1.539, 7.696, -1.633], [1.539, 1.539, -1.633], [1.539, 4.618, -1.633], [4.618, 0.0, -0.544], [4.618, 3.079, -0.544], [4.618, 6.157, -0.544], [1.539, 0.0, -0.544], [1.539, 3.079, -0.544], [1.539, 6.157, -0.544], [0.0, 6.157, 0.544], [0.0, 0.0, 0.544], [0.0, 3.079, 0.544], [3.079, 6.157, 0.544], [3.079, 0.0, 0.544], [3.079, 3.079, 0.544], [0.0, 7.696, 1.633], [0.0, 1.539, 1.633], [0.0, 4.618, 1.633], [3.079, 7.696, 1.633], [3.079, 1.539, 1.633], [3.079, 4.618, 1.633], [1.539, 4.618, 2.721], [1.539, 7.696, 2.721], [1.539, 1.539, 2.721], [4.618, 4.618, 2.721], [4.618, 7.696, 2.721], [4.618, 1.539, 2.721], [1.539, 6.157, 3.81], [1.539, 0.0, 3.81], [1.539, 3.079, 3.81], [4.618, 6.157, 3.81], [4.618, 0.0, 3.81], [4.618, 3.079, 3.81], [3.087, 3.078, 4.886], [3.079, 6.168, 4.904], [3.08, -0.01, 4.905], [6.148, 3.079, 4.886], [6.156, 6.166, 4.905], [6.156, -0.011, 4.904], [3.086, 4.625, 5.963], [6.146, 4.625, 5.969], [6.15, 1.532, 5.963], [3.089, 1.532, 5.969], [0.001, 7.695, 6.048], [3.078, 7.697, 6.048], [1.54, 4.597, 7.018], [1.538, 1.56, 7.018], [4.623, 1.538, 7.062], [4.612, 4.62, 7.061], [4.618, 7.696, 7.152], [1.54, 7.696, 7.167], [1.538, 3.078, 8.089], [4.617, 3.079, 8.085], [1.53, 6.07, 8.172], [1.549, 0.087, 8.173], [4.609, 6.124, 8.267], [4.628, 0.033, 8.268], [-0.01, 3.165, 9.2], [3.085, 2.994, 9.201], [2.999, 5.778, 9.291], [0.082, 0.378, 9.292], [0.067, 5.733, 9.342], [3.013, 0.424, 9.344], [4.618, 7.695, 10.462], [1.538, 7.694, 11.872], [5.672, 1.601, 11.982], [3.567, 4.559, 11.981], [5.622, 8.498, 12.197], [3.611, 6.903, 12.196], [3.653, 2.397, 12.23], [5.586, 3.761, 12.225], [1.624, 5.487, 12.201], [1.453, 0.669, 12.213], [2.533, 8.467, 13.844], [0.547, 6.931, 13.844], [2.576, 3.821, 13.853], [0.504, 2.335, 13.856], [4.666, 0.755, 13.878], [2.573, 1.508, 13.875], [0.507, 4.656, 13.866], [4.574, 5.408, 13.875], [4.618, 7.695, 13.953], [3.585, 4.612, 15.759], [5.646, 1.554, 15.776], [1.545, 7.696, 15.745], [3.584, 6.875, 15.742], [5.65, 3.814, 15.722], [1.553, 0.734, 15.748], [1.521, 5.42, 15.744], [3.58, 2.342, 15.73], [5.663, 8.528, 15.736], [0.518, 4.59, 17.588], [2.561, 1.546, 17.601], [4.624, 7.718, 17.532], [0.534, 6.9, 17.611], [2.583, 3.816, 17.598], [4.644, 0.767, 17.63], [4.608, 5.417, 17.599], [0.475, 2.317, 17.641], [2.544, 8.492, 17.602], [3.551, 4.638, 19.438], [5.656, 1.524, 19.532], [1.563, 7.684, 19.519], [3.688, 6.929, 19.314], [5.653, 3.824, 19.522], [1.575, 0.765, 19.398], [1.472, 5.39, 19.379], [3.563, 2.325, 19.518], [5.615, 8.481, 19.327]]}}], "notes_on_the_results": {"notes": ["the search could add or remove atoms at the chemical potentials given, as if from a reservoir, and the interface energy includes what that gained; had the two crystals been their only source, with pure elements left over, the same cells would give 2.54 J/m², or less if those elements reacted in turn"]}, "run_times": ["structure search with the learned potential PET-MAD, 3 runs (156 to 214 atoms): 916 to 1,089 s each on 16 vCPUs (AMD EPYC).", "r²SCAN relaxation in our DFT code, 2 runs (173 to 214 atoms): 183 to 581 s each on 16 vCPUs (Intel Xeon).", "r²SCAN single point in our DFT code (214 atoms): 765 s on 16 vCPUs (Intel Xeon).", "r²SCAN single point in our DFT code (173 atoms): 91 s on 16 vCPUs (Intel Xeon)."]}